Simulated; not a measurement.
{"formula": "Na5SbS4Br2", "space_group": "Amm2", "property": "spin–orbit splittings at the band edges", "method": {"name": "r²SCAN with spin–orbit coupling", "program": "dft", "known_error": "In our tests on 11 semiconductors with no atom heavier than tellurium, r²SCAN's split-off energies were typically 5% under the measured ones (in Carrier and Wei, arXiv:cond-mat/0403409), while its gaps are usually too narrow, and its spin splittings have had only one test against measurement (Sakano et al., arXiv:1205.3005)."}, "notes": ["The bands, and so the gap, were made self-consistent with spin–orbit coupling, with no atom moved.", "Coordinates of k are in the reciprocal axes of the conventional cell.", "The remaining notes are on the crystal's structure and ground state.", "The gap in r²SCAN+rVV10 is typically 20 to 30% too narrow, by our tests."], "values": {"r²SCAN_gap_without_the_coupling_eV": 2.66, "r²SCAN_gap_with_the_coupling_eV": 2.66, "valence_top_at": "zone-boundary point k = (0.5, 1, 0)", "conduction_bottom_at": "Γ", "valence_spin_splitting_meV": 0, "valence_spin_splitting_coefficient_α_eV_Å": "under 0.05", "conduction_spin_splitting_meV": 0, "conduction_spin_splitting_coefficient_α_eV_Å": "under 0.05"}, "structure": {"cell": {"a": 8.341, "b": 11.094, "c": 6.887}, "sites": [["Na", "2a", 0, 0, 0], ["Na", "8f", 0.2625, 0.1918, 0.481], ["Sb", "2b", 0.5, 0, 0.0018], ["S", "4c", 0.2761, 0, 0.2065], ["S", "4e", 0.5, 0.1694, 0.7974], ["Br", "4d", 0, 0.1904, 0.7418]], "relaxed_in": "r²SCAN+rVV10", "starting_structure": "a calculated one from the Alexandria database"}, "ground_state": {"method": "r²SCAN+rVV10", "program": "dft", "energy_above_hull_meV_per_atom": 37, "magnetic_order": "none"}, "notes_on_the_results": {"notes": ["Without the coupling, neither edge is a threefold level that lies clear of the other bands, so no split-off energy is given.", "Spins at the valence edge: the band's two branches lie within 1 meV of each other. Near the zone-boundary point k = (0.5, 1, 0) they have no splitting that is linear in k, or one with a coefficient under 0.05 eV Å. The fit gives about 0.022, which is too small to be resolved here.", "Spins at the conduction edge: the band's two branches lie within 1 meV of each other. Near Γ they have no splitting that is linear in k, or one with a coefficient under 0.05 eV Å. The fit gives about 0.008, which is too small to be resolved here."]}, "run_times": {"this_property": ["r²SCAN single point, 2 runs (12 atoms): 16 s (36 k-points) and 24 s (144 k-points) on 4 vCPUs (Intel Xeon).", "r²SCAN single point with band energies, 2 runs (12 atoms, 36 k-points): 14 s (bands at 12 k-points) and 36 s (bands at 48 k-points) on 4 vCPUs (Intel Xeon).", "r²SCAN+SOC single point with band energies (12 atoms, 36 k-points, with a search for the band edges over many further k-points): 19 s on 16 vCPUs (AMD EPYC).", "Together these used 11 vCPU-minutes."]}}